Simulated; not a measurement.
{"formula": "BiRuO4", "space_group": "Cmcm", "property": "band gap and magnetic moments under pressure", "method": {"name": "r²SCAN, from cells of slightly less and more volume with the shape and atoms relaxed, at 0 K", "program": "dft", "known_error": "In our tests of r²SCAN on nine mostly stiff crystals without moments, the gap's dE/d ln V was on average 1.0 eV from the measured one and its dE/dP 7 meV per GPa, though a soft crystal's error per GPa can be many times that, and those tests say nothing of a magnet's slopes."}, "notes": ["The slopes leave out spin–orbit coupling, which can change them.", "The remaining notes are on the crystal's structure and ground state.", "The magnetic orders were compared without spin–orbit coupling, which is strong on Ru, and can change which is lowest.", "r²SCAN can choose the wrong magnetic order, or give one to a crystal that really has none."], "caution": "Some of these results are doubtful; see the notes after them.", "structure": {"cell": {"a": 3.853, "b": 14.692, "c": 5.498}, "sites": [["Bi", "4c", 0, 0.3149, 0.25], ["Ru", "4c", 0, 0.0854, 0.25], ["O", "4a", 0, 0, 0], ["O", "4c", 0, 0.5949, 0.25], ["O", "8f", 0, 0.188, 0.0145]], "relaxed_in": "r²SCAN", "starting_structure": "a calculated one from the Open Quantum Materials Database"}, "values": {"gap_slope_with_pressure_meV_per_GPa": 0.4, "gap_slope_with_log_volume_eV": -0.05, "least_direct_gap_slope_with_log_volume_eV": -0.06, "log_moment_slope_with_log_volume": 0.07, "hydrostatic_bulk_modulus_GPa": 127}, "ground_state": {"method": "r²SCAN", "program": "dft", "energy_above_hull_meV_per_atom": 16, "band_gap_eV": 0.8, "band_gap_with_spin_orbit_eV": 0.74, "magnetic_order": "antiferromagnetic"}, "notes_on_the_results": {"notes": ["With 2% less and more volume (steps of 0.02 in ln V), and the shape and atoms relaxed, in the same magnetic order, the pressure changes by +2.63 and −2.44 GPa, which is a bulk modulus of 127 GPa. Each 1% of volume changes a by 0.11%, b by 0.50% and c by 0.39%.", "The r²SCAN gap changes by +1 meV when squeezed and by −1 meV when stretched, so dE/d ln V is −0.05 eV and dE/dP is 0.4 meV per GPa.", "The least direct gap changes by +2 meV when squeezed and by −1 meV when stretched, so its dE/d ln V is −0.06 eV and its dE/dP is 0.4 meV per GPa.", "The integral of the spin density's size, which is 0.31 μB per atom, changes by −0.14% when squeezed and by +0.15% when stretched, so d ln m/d ln V is 0.07.", "A slope of under 1 eV in the volume is within the method's error, so even its sign is unsure.", "The remaining notes are on the crystal's structure and ground state.", "The crystal lies 16 meV per atom above another structure of this formula, one from Alexandria in space group P2_1/c.", "Without a U, the gap in r²SCAN of a compound with moments on an open d shell can be several times too narrow."]}, "run_times": {"this_property": ["r²SCAN relaxation in a fixed cell, 7 runs (24 atoms, 120 k-points, spin-polarised): from 28 s (2 steps) to 48 s (6 steps) on 16 vCPUs (AMD EPYC), summing to 4.4 min.", "r²SCAN single point with band energies, 3 runs (24 atoms, 120 k-points, spin-polarised): from 23 s (bands at 53 k-points) to 26 s (bands at 59 k-points) on 16 vCPUs (AMD EPYC), summing to 73 s.", "Together these used 90 vCPU-minutes."]}}